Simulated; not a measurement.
{"formula": "Sr2AcBiO6", "space_group": "P2_1/c", "property": "electric field gradients and quadrupole couplings", "method": {"name": "r²SCAN", "program": "dft", "known_error": "In our tests on 74 crystals, 83 quadrupole couplings of various elements lay typically 10% from the measured ones, and within 25% four times in five, though small ones can be far off."}, "notes": ["The gradients are for atoms at rest. Vzz is the tensor's principal value of largest size. A coupling is the size of eQVzz/h, for the isotope's tabulated quadrupole moment Q (Stone, IAEA, INDC(NDS)-0833, 2021, and for Bi arXiv:2503.19488). A site's number counts its element's sites in the structure's order. The gradients are calculated with harder PAW data than usual, which can change the gradients at elements other than Bi by about a tenth.", "Spin–orbit coupling is left out, which can move the gradients at and beside Bi. In our tests it moved some heavy elements' by next to nothing, and Bi's in Bi₂Se₃ by over half.", "The remaining notes are on the crystal's structure and ground state.", "The gap in r²SCAN is typically 20 to 30% too narrow, by our tests."], "caution": "Some of these results are doubtful; see the notes after them.", "structure": {"cell": {"a": 6.029, "b": 6.278, "c": 10.549, "beta": 124.57}, "sites": [["Sr", "4e", 0.239, 0.0497, 0.7542], ["Bi", "2a", 0, 0, 0], ["Ac", "2d", 0.5, 0, 0.5], ["O", "4e", 0.1045, 0.2218, 0.4291], ["O", "4e", 0.2315, 0.6814, 0.4475], ["O", "4e", 0.3429, 0.0581, 0.2273]], "relaxed_in": "r²SCAN", "starting_structure": "a calculated one from the Alexandria database"}, "values": {"sites": {"Sr": {"Vzz_1e21_V_per_m2": -6.37, "asymmetry": 0.54, "isotope": "87Sr", "quadrupole_coupling_size_MHz": 47.0, "highest_NQR_line_MHz": 7.64}, "Bi": {"Vzz_1e21_V_per_m2": 5.34, "asymmetry": 0.94, "Vzz_axis": "at 75° to its shortest bond (to O)", "isotope": "209Bi", "quadrupole_coupling_size_MHz": 54.5, "highest_NQR_line_MHz": 8.39}, "Ac": {"Vzz_1e21_V_per_m2": -15.3, "asymmetry": 0.94}, "O1": {"Vzz_1e21_V_per_m2": 8.39, "asymmetry": 0.32, "isotope": "17O", "quadrupole_coupling_size_MHz": 5.19, "highest_NQR_line_MHz": 1.53}, "O2": {"Vzz_1e21_V_per_m2": 8.39, "asymmetry": 0.31, "isotope": "17O", "quadrupole_coupling_size_MHz": 5.19, "highest_NQR_line_MHz": 1.53}, "O3": {"Vzz_1e21_V_per_m2": 8.78, "asymmetry": 0.09, "isotope": "17O", "quadrupole_coupling_size_MHz": 5.43, "highest_NQR_line_MHz": 1.63}}}, "ground_state": {"method": "r²SCAN", "program": "dft", "energy_above_hull_meV_per_atom": 10, "magnetic_order": "none"}, "notes_on_the_results": {"notes": ["By Löwdin's projections, Bi's p orbital along the axis of Vzz holds 0.56 electrons, and the two across it 0.57 each on average. These counts move charge from anions to cations, so they compare only between sites with like neighbours, and to about 0.03 electron. In our tests an imbalance of under 0.2 electron followed the gradient poorly.", "Where the asymmetry is near 1, Vzz's sign and axis say little."]}, "run_times": {"this_property": ["r²SCAN single point with electric field gradients (20 atoms, 120 k-points, 800 eV cutoff): 34 s on 16 vCPUs (Intel Xeon).", "r²SCAN single point (20 atoms, 120 k-points): 22 s on 16 vCPUs (Intel Xeon).", "Together these used 15 vCPU-minutes."]}}